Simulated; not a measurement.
{"formula": "SrCeVO4", "space_group": "I4mm", "property": "electric field gradients and quadrupole couplings", "method": {"name": "r²SCAN+U (U = 1 eV on Ce and 1 eV on V)", "program": "dft", "known_error": "In our tests on 74 crystals, none a known magnet or with a U, 83 quadrupole couplings lay typically 10% from the measured ones, but small ones can be far off, and in four salts with nearly degenerate d orbitals Fe's Mössbauer splittings were mostly 1.6 to 3 times too large."}, "notes": ["The gradients are for atoms at rest. Vzz is the tensor's principal value of largest size. A coupling is the size of eQVzz/h, for the isotope's tabulated quadrupole moment Q (Stone, IAEA, INDC(NDS)-0833, 2021). A site's number counts its element's sites in the structure's order.", "Spin–orbit coupling is left out, which can move the gradients at and beside Ce. In our tests it moved some heavy elements' by next to nothing, and Bi's in Bi₂Se₃ by over half.", "The gradients are those of the magnetic state, whose order, uneven filling of the orbitals or slight distortion can give a site a gradient or an asymmetry that the structure's symmetry forbids. Where it makes a site's atoms differ, the largest is given. An NQR line leaves out the hyperfine field of that order, which would split it.", "The remaining notes are on the crystal's structure and ground state.", "In our tests on oxides, the gap in r²SCAN with a U missed measured ones by 0.5 eV on average, and was about as often too wide as too narrow.", "r²SCAN+U can choose the wrong magnetic order, or give one to a crystal that really has none."], "caution": "The crystal's structure or ground state is in some doubt; see the notes after the results.", "structure": {"cell": {"a": 3.856, "c": 12.618}, "sites": [["Sr", "2a", 0, 0, 0], ["Ce", "2a", 0, 0, 0.2878], ["V", "2a", 0, 0, 0.6419], ["O", "2a", 0, 0, 0.469], ["O", "2a", 0, 0, 0.8091], ["O", "4b", 0, 0.5, 0.1479]], "relaxed_in": "r²SCAN+U (U = 1 eV on Ce and 1 eV on V)", "starting_structure": "a calculated one from the Alexandria database"}, "values": {"sites": {"Sr": {"Vzz_1e21_V_per_m2": -4.93, "asymmetry": 0.08, "isotope": "87Sr", "quadrupole_coupling_size_MHz": 36.4, "highest_NQR_line_MHz": 6.06}, "Ce": {"Vzz_1e21_V_per_m2": null}, "V": {"Vzz_1e21_V_per_m2": -4.08, "asymmetry": 0.05, "Vzz_axis": "towards a neighbouring O", "isotope": "51V", "quadrupole_coupling_size_MHz": 5.13, "highest_NQR_line_MHz": 1.1}, "O1": {"Vzz_1e21_V_per_m2": 0.49, "asymmetry": 0.44, "isotope": "17O", "quadrupole_coupling_size_MHz": 0.306, "highest_NQR_line_MHz": 0.089}, "O2": {"Vzz_1e21_V_per_m2": -0.76, "asymmetry": 0.19, "isotope": "17O", "quadrupole_coupling_size_MHz": 0.468, "highest_NQR_line_MHz": 0.139}, "O3": {"Vzz_1e21_V_per_m2": -2.25, "asymmetry": 0.34, "isotope": "17O", "quadrupole_coupling_size_MHz": 1.39, "highest_NQR_line_MHz": 0.409}}}, "ground_state": {"method": "r²SCAN+U", "program": "dft", "energy_above_hull_meV_per_atom": 7, "magnetic_order": "antiferromagnetic"}, "notes_on_the_results": {"notes": ["In 10²¹ V/m², Vzz comes out as −11.5 (asymmetry 0.07) at Ce. That isn't given as a value, since the f shell may be partly filled, and this calculation can't be relied on for which of its orbitals are filled.", "By Löwdin's projections, V's d orbitals hold 3.34 electrons, and dxy + dx²−y² − (dxz + dyz)/2 − dz² is −0.69, with z along the axis of Vzz. These counts move charge from anions to cations, so they compare only between sites with like neighbours, and to about 0.03 electron. A positive imbalance makes Vzz more positive, but uneven p orbitals, which aren't counted, often outweigh it.", "The remaining notes are on the crystal's structure and ground state.", "The crystal lies 7 meV per atom above another structure of this formula, one built by analogy with a form of SrLaVO₄, in space group Aem2.", "An order of the f orbitals strains the crystal by up to 0.4% and shifts atoms by up to 0.05 Å, which is averaged out in the structure that is given.", "The electrons with a U may settle in several states, and this is the lowest that a search found in this cell."]}, "run_times": {"this_property": ["r²SCAN+U single point with electric field gradients (14 atoms, 200 k-points, spin-polarised): 46 s on 16 vCPUs (Intel Xeon).", "r²SCAN+U single point (14 atoms, 200 k-points, spin-polarised): 53 s on 16 vCPUs (Intel Xeon).", "Together these used 26 vCPU-minutes."]}}